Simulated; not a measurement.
{"formula": "Ba5LaS6", "space_group": "C2/m", "property": "optical response and colour of a metal", "method": {"name": "r²SCAN+rVV10", "program": "dft", "known_error": "In our tests on 21 metals, its reflectance near 633 nm missed the measured one by 4 percentage points in the median, but by 19 to 28 in copper, TiN and AuAl₂, and in an earlier test by 38 in VN."}, "notes": ["The spectrum is that of independent particles, without local fields or spin–orbit coupling. The free electrons' damping isn't calculated, but taken as 0.1 eV. The transitions between bands are smeared by 0.1 eV, and their lifetimes, which would smooth peaks and dips, are left out.", "A reflectance is a flat surface's at normal incidence, and the colour is that of its mirror reflection in daylight. They and ε are means over polarisations. The film is free-standing and has that mean ε, and the sunlight is AM1.5G. The sphere is far smaller than the wavelength, and a value for a range is a mean over photon energy.", "r²SCAN+rVV10 misplaces the f levels of La, so the transitions from or to them are unreliable.", "The lowest plasmon is taken as the first energy at which ε₁ rises through zero with an ε₂ under 2, or under 5 if that zero is sharp. The strongest peak of energy loss can lie far higher."], "values": {"unscreened_plasma_energy_of_free_electrons_eV": 2.42, "least_unscreened_plasma_energy_over_polarisations_eV": 2.28, "polarisation_of_plasmon_and_onset": "in the direction in which the crystal conducts best", "lowest_plasmon_eV": 1.16, "interband_onset_eV": 3.26, "width_of_clear_window_above_plasmon_eV": 2.1, "reflectance_percent": {"450 nm": 15, "550 nm": 11, "633 nm": 8, "650 nm": 8}, "permittivity_at_633_nm": {"ε1": 3.3, "ε2": 0.22}, "interband_ε2": {"0.5 eV": 1.4, "0.75 eV": 0.34, "1 eV": 0.15, "1.25 eV": 0.15, "1.5 eV": 0.41, "2 eV": 0.12, "3 eV": 0.06, "5 eV": 3.7}, "colour_CIELAB": {"L*": 39, "a*": -2, "b*": -10, "C*": 10}, "sunlight_absorbed_by_an_opaque_piece_percent": 77, "daylight_through_a_10_nm_film_percent": 96, "width_of_hyperbolic_range_eV": 0.0, "absorption_of_a_small_sphere_in_water_um2_per_um3": {"400 to 700 nm": 0.6, "700 to 1350 nm": 8.6}, "mean_interband_ε2_from_800_to_2500_nm": 0.35}, "structure": {"cell": {"a": 7.705, "b": 13.321, "c": 7.686, "beta": 109.51}, "sites": [["Ba", "2a", 0, 0, 0], ["Ba", "4g", 0, 0.3302, 0], ["Ba", "4h", 0, 0.166, 0.5], ["La", "2d", 0, 0.5, 0.5], ["S", "4i", 0.2662, 0, 0.7405], ["S", "8j", 0.2368, 0.3425, 0.7382]], "relaxed_in": "r²SCAN+rVV10", "starting_structure": "a calculated one from the Alexandria database"}, "ground_state": {"method": "r²SCAN+rVV10", "program": "dft", "energy_above_hull_meV_per_atom": 18, "magnetic_order": "none"}, "notes_on_the_results": {"notes": ["The free electrons' plasma energy is 2.42 eV (2.6 at 48° from a, 2.4 at 28° from c and 2.3 along b). The plasmon is given for light polarised in the direction in which the crystal conducts best. With the transitions between bands, the lowest plasmon lies at 1.16 eV, where that polarisation's ε₁ rises through zero and ε₂, with the free electrons' part, is 0.50.", "Up to 8 eV, the mean ε₂ of the transitions between bands has local peaks of 0.40 at 1.5 eV and 7.0 at 7.4 eV. For light polarised in the direction in which the crystal conducts best, the ε₂ of the transitions between bands first reaches 1 at 3.26 eV. It stays under 1 from the plasmon up to 3.26 eV, which is a clear window of 2.10 eV.", "Between 0.5 and 5 eV, a small sphere of it in water absorbs with its most prominent peak at 0.90 eV, where its cross-section for each volume is 94 μm² per μm³ and ε is −3.5 + 0.99i for the polarisation that absorbs most. The sphere's plasmon needs ε₁ near −3.5 and a small ε₂.", "The remaining notes are on the crystal's structure and ground state.", "The ground state's Fermi level lies about 0.6 eV above a gap of about 2.4 eV, with 1 electron between them for every 12 atoms."]}, "run_times": {"this_property": ["r²SCAN+rVV10 single point with independent-particle optics (12 atoms, 192 k-points, 48-point k-mesh for the optics, 187 bands, k·p interpolation between the k-points): 48 s on 16 vCPUs (AMD EPYC)."]}}